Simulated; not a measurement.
{"series": "Capture at the levels of Ti_Hf in monoclinic HfO₂", "what_changes": "the charge", "about": "These values are gathered from the members' own records, and the series may have further members that aren't given here. A pair of members is compared in the methods that have both. The methods disagree on it if two put it in opposite orders, each by more than any stated margin, and it's otherwise too close to tell if one is within that margin. Signs are counted likewise. A percentage is null where the mean size is within the margin. Agreement between methods doesn't show that they're right.", "quantities": [{"quantity": "the level above the valence band, in eV", "methods_and_checks": ["DFT, in supercells of 120 to 224 sites, with the screened hybrid HSE06, r²SCAN with 1/ε∞ of exact exchange (DD-r²SCAN), the middle-range hybrid HISS and plain r²SCAN. Each has its own band edges and its own curves, along the line between the two charges' minima. A small v is a vacancy. HSE06's levels passed their lab check, missing 55 measured ones, mostly in Si, Ge and GaN, by 0.13 eV on average (10% of the gap), while HISS's and r²SCAN's failed it. HSE06's differences within a host missed by 0.14 eV, nearly their own mean size, its only three in oxides were about 0.4 eV too shallow, and no gate oxide or silicon nitride was checked."], "members": [{"member": "(+1/0)", "note": "Its own record has further notes.", "HSE06": 0.32, "DD-r²SCAN": 0.81, "HISS": 0.84}, {"member": "(0/-1)", "HSE06": 3.74, "DD-r²SCAN": 4.05, "HISS": 3.91, "r²SCAN": 3.31}, {"member": "(-1/-2)", "HSE06": 5.32, "DD-r²SCAN": 5.67, "HISS": 5.88, "r²SCAN": 4.44}], "agreement": {"margin": 0.03, "all methods": {"on_each_member's_sign": {"agree": 3, "disagree": 0}, "on_each_pair's_order": {"agree": 3, "disagree": 0}}, "DD-r²SCAN against HSE06": {"on_each_member's_sign": {"agree": 3, "disagree": 0}, "on_each_pair's_order": {"agree": 3, "disagree": 0}, "mean_difference": 0.383, "mean_absolute_difference_as_percent_of_the_mean_size": 12.3, "mean_absolute_difference_in_changes_between_members_as_percent_of_their_mean_size": 3.6}, "HISS against HSE06": {"on_each_member's_sign": {"agree": 3, "disagree": 0}, "on_each_pair's_order": {"agree": 3, "disagree": 0}, "mean_difference": 0.417, "mean_absolute_difference_as_percent_of_the_mean_size": 13.3, "mean_absolute_difference_in_changes_between_members_as_percent_of_their_mean_size": 7.8}, "r²SCAN against HSE06": {"on_each_member's_sign": {"agree": 2, "disagree": 0}, "on_each_pair's_order": {"disagree": 0}, "mean_difference": -0.655, "mean_absolute_difference_as_percent_of_the_mean_size": 14.5, "mean_absolute_difference_in_changes_between_members_as_percent_of_their_mean_size": 28.5}}}, {"quantity": "the mean of the two charges' relaxation energies, in eV", "methods_and_checks": ["DFT, in supercells of 120 to 224 sites, with the screened hybrid HSE06, r²SCAN with 1/ε∞ of exact exchange (DD-r²SCAN), the middle-range hybrid HISS and plain r²SCAN. Each has its own band edges and its own curves, along the line between the two charges' minima. A small v is a vacancy. These missed their lab check: 20 in HSE06, mostly in GaN, were too large by 0.17 eV on average (53% of their mean), as an offset and not a factor, though changes within a host were good to 28%."], "members": [{"member": "(+1/0)", "note": "Its own record has further notes. HSE06's, DD-r²SCAN's and HISS's rest on an extended curve.", "HSE06": 1.19, "DD-r²SCAN": 1.35, "HISS": 1.46}, {"member": "(0/-1)", "HSE06": 1.03, "DD-r²SCAN": 1.07, "HISS": 1.13, "r²SCAN": 0.9}, {"member": "(-1/-2)", "note": "r²SCAN's rests on an extended curve.", "HSE06": 0.88, "DD-r²SCAN": 0.95, "HISS": 1.03, "r²SCAN": 0.67}], "agreement": {"margin": 0.03, "all methods": {"on_each_member's_sign": {"agree": 3, "disagree": 0}, "on_each_pair's_order": {"agree": 3, "disagree": 0}}, "DD-r²SCAN against HSE06": {"on_each_member's_sign": {"agree": 3, "disagree": 0}, "on_each_pair's_order": {"agree": 3, "disagree": 0}, "mean_difference": 0.09, "mean_absolute_difference_as_percent_of_the_mean_size": 8.7, "mean_absolute_difference_in_changes_between_members_as_percent_of_their_mean_size": 38.7}, "HISS against HSE06": {"on_each_member's_sign": {"agree": 3, "disagree": 0}, "on_each_pair's_order": {"agree": 3, "disagree": 0}, "mean_difference": 0.173, "mean_absolute_difference_as_percent_of_the_mean_size": 16.8, "mean_absolute_difference_in_changes_between_members_as_percent_of_their_mean_size": 54.8}, "r²SCAN against HSE06": {"on_each_member's_sign": {"agree": 2, "disagree": 0}, "on_each_pair's_order": {"disagree": 0}, "mean_difference": -0.17, "mean_absolute_difference_as_percent_of_the_mean_size": 17.8, "mean_absolute_difference_in_changes_between_members_as_percent_of_their_mean_size": 53.3}}}, {"quantity": "the classical barrier to capturing an electron, in eV, where the level is in the gap and the curves give one under 2.5", "methods_and_checks": ["DFT, in supercells of 120 to 224 sites, with the screened hybrid HSE06, r²SCAN with 1/ε∞ of exact exchange (DD-r²SCAN), the middle-range hybrid HISS and plain r²SCAN. Each has its own band edges and its own curves, along the line between the two charges' minima. A small v is a vacancy. These missed their lab check: half of 16 in HSE06 were 0.12 to 2.3 eV where the measured activation energy is under 0.09, so a high one doesn't show that the real capture is slow."], "members": [{"member": "(+1/0)", "note": "Its own record has further notes. HSE06's is over 2.5."}, {"member": "(0/-1)", "note": "r²SCAN's rests on an extended curve.", "HSE06": 0.21, "DD-r²SCAN": 0.48, "HISS": 0.49, "r²SCAN": 0.04}, {"member": "(-1/-2)", "HSE06": 0.06, "DD-r²SCAN": 0.0, "HISS": 0.03, "r²SCAN": 0.1}], "agreement": {"margin": 0.03, "all methods": {"on_each_member's_sign": {"disagree": 0}, "on_each_pair's_order": {"agree": 0}}, "DD-r²SCAN against HSE06": {"on_each_member's_sign": {"disagree": 0}, "on_each_pair's_order": {"disagree": 0}, "mean_difference": 0.105, "mean_absolute_difference_as_percent_of_the_mean_size": 122.2, "mean_absolute_difference_in_changes_between_members_as_percent_of_their_mean_size": 220.0}, "HISS against HSE06": {"on_each_member's_sign": {"disagree": 0}, "on_each_pair's_order": {"disagree": 0}, "mean_difference": 0.125, "mean_absolute_difference_as_percent_of_the_mean_size": 114.8, "mean_absolute_difference_in_changes_between_members_as_percent_of_their_mean_size": 206.7}, "r²SCAN against HSE06": {"on_each_member's_sign": {"agree": 2, "disagree": 0}, "on_each_pair's_order": {"agree": 0}, "mean_difference": -0.065, "mean_absolute_difference_as_percent_of_the_mean_size": 77.8, "mean_absolute_difference_in_changes_between_members_as_percent_of_their_mean_size": 140.0}}}, {"quantity": "the classical barrier to capturing a hole, in eV, where the level is in the gap and the curves give one under 2.5", "methods_and_checks": ["DFT, in supercells of 120 to 224 sites, with the screened hybrid HSE06, r²SCAN with 1/ε∞ of exact exchange (DD-r²SCAN), the middle-range hybrid HISS and plain r²SCAN. Each has its own band edges and its own curves, along the line between the two charges' minima. A small v is a vacancy. These missed their lab check: half of 16 in HSE06 were 0.12 to 2.3 eV where the measured activation energy is under 0.09, so a high one doesn't show that the real capture is slow."], "members": [{"member": "(+1/0)", "note": "Its own record has further notes. HSE06's, DD-r²SCAN's and HISS's rest on an extended curve.", "DD-r²SCAN": 0.05, "HISS": 0.07}, {"member": "(0/-1)", "HSE06": 2.25, "HISS": 2.16, "r²SCAN": 1.92}, {"member": "(-1/-2)", "note": "HSE06's is over 2.5."}]}]}